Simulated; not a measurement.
{"fragment": "TiCp2", "formula": "TiC10H10", "abbreviations": {"Cp": "cyclopentadienyl, C5H5"}, "face": "Al₃Ti(110)", "about": "Part of a network of reactions for the thermal atomic layer deposition of Al3Ti on itself. The slab was cut from the crystal at rev-vdW-DF2's lattice (a = 3.833, c = 8.610 Å), and is 8.1 Å thick, with its lowest 57% of atoms held and Al outermost. In rev-vdW-DF2 it had the lowest surface energy of 23 endings of 9 low-index faces that aren't polar, each in its smallest cell, at chemical potentials midway between those of the film's equilibria with its two neighbouring solids. In rev-vdW-DF2's tests of this slab with Cl, CO and an adatom, a finer k-mesh than the energies' moved an energy of adsorption by up to 0.03 eV (1.9%), a wider cell (where the site was the same) by 0.007 eV (0.5%), and more held layers by 0.07 eV (4.5%), where the percentages are of those energies' mean size.", "method": "Plane-wave PAW DFT. rev-vdW-DF2 made the structures and vibrations, from starts that learned potentials proposed, and r²SCAN+rVV10, optB88-vdW and RPBE are single points on those structures. optB88-vdW is close kin to rev-vdW-DF2, so their agreement shows little, and RPBE has no dispersion, so it binds large fragments too weakly. A star marks what is adsorbed. Each fragment is alone in its cell on a clean face, where a film that grows is crowded and rough. Energies are electronic, with no zero-point energy unless they say so. The slab is Al88Ti24, with its lowest 64 atoms held, in a cell of 1.87 nm² by 27.5 Å, with a dipole correction. Its k-mesh is 2×2 shifted for structures and 2×2 shifted for energies, which are extrapolated from a Gaussian smearing of 0.2 eV. Each energy had a search for lower electronic states. rev-vdW-DF2's also tested for a magnet, and the other methods have spin only where it found one. Free molecules and solids were relaxed in rev-vdW-DF2 too, in cells and meshes of their own, and each method has one cutoff for them and the slab. Atoms count as bonded within 1.22 times the sum of their covalent radii plus 0.1 Å, and hollows of different stacking aren't told apart. Wavenumbers are with the slab held still, so by the reduced mass the stretch of a bond to one of its atoms is too low, by up to about half where that atom is much the lighter.", "search": "The learned potential PET-MAD relaxed 112 starts, which were made by docking it at random sites. It then tried 96 changes to the lowest. Another learned potential relaxed 144 more starts. DFT relaxed 4 of the proposed structures.", "known_errors": ["Against 9 binding energies of H, O and small molecules on Ru, Rh and Ir, derived from measurements, the mean absolute error was 0.33 eV (29% of the mean size) in rev-vdW-DF2, 0.49 (43%) in r²SCAN+rVV10, 0.33 (29%) in optB88-vdW and 0.29 (25%) in RPBE. In rev-vdW-DF2, all of them were too strong. RPBE's error is mostly that of NH₃ and two alkanes, which it binds too weakly or not at all. In rev-vdW-DF2, 7 differences between them of over 0.2 eV (0.61 on average) were 25% off, and 100% had the right sign. So rev-vdW-DF2 missed our pass mark (0.2 eV and 25%, with differences under 50% off and 85% right in sign). Trends between faces are barely tested. No measured case had a halogen, a precursor or a large ligand, or was on Mo or a compound.", "In all 26 whole reactions that were checked against tabulated enthalpies (of metal halides, carbonyls and RuO₄), all four methods put the way from the gaseous precursor to the film too far uphill, by a mean 1.6 to 1.9 eV a molecule (47% to 57% of the mean size). Their spread doesn't show this error, and how it's shared among the steps is unknown.", "A random 75 early fragments were searched again, about three times as hard and from another seed. In rev-vdW-DF2 that found a state over 0.1 eV lower (3% of a mean formation energy) in 6 of them, by at most 0.8 eV. The larger ones among them had had about 50 to 65 starts on PET-MAD, where later ones have 112."], "first_starts_that_became_something_else_on_PET-MAD": {"TiH(cyclo[CCHCHCHCH])(Cp)*": 3}, "formation_energy_eV": {"reaction": "Ti(solid) + 10 CH4(g) → TiCp2* + 15 H2(g)", "rev-vdW-DF2": 9.58, "r²SCAN+rVV10": 10.84, "optB88-vdW": 9.51, "RPBE": 12.2, "range": "2.69 eV, 26% of their mean size (1.33 eV without RPBE)", "signs": "agree"}, "in_rev-vdW-DF2": {"bonded": "Ti to 5 Al; C to 1 Al (×2)", "bonds_to_the_slab_Å": {"Ti1–Al(s)": [2.75, 2.85, 2.86, 2.89, 2.95], "C16–Al(s)": [2.55], "C20–Al(s)": [2.29]}, "own_bonds_Å": {"Ti1–C2": 2.38, "Ti1–C4": 2.38, "C2–C4": 1.42, "Ti1–C6": 2.42, "C4–C6": 1.43, "Ti1–C8": 2.44, "C6–C8": 1.42, "Ti1–C10": 2.4, "C2–C10": 1.43, "C8–C10": 1.41, "C12–C14": 1.4, "C14–C16": 1.43, "C16–C18": 1.43, "C12–C20": 1.43, "C18–C20": 1.42}, "bader_charge_e": -0.22, "bader_charges_e": {"Ti1": 1.11, "C2": -0.14, "C4": -0.15, "C6": -0.24, "C8": -0.13, "C10": -0.15, "C12": -0.08, "C14": -0.08, "C16": -0.3, "C18": -0.18, "C20": -0.33}, "work_function_eV": {"clean": 4.31, "with_it": 3.93}, "largest_move_of_a_slab_atom_Å": 0.17, "wavenumbers_cm-1": "47 61 70 89 108 111 121 130 146 171 205 221 283 296 335 557 567 579 585 673 692 748 763 778 801 803 818 823 826 826 849 882 889 986 988 999 1010 1046 1048 1058 1060 1105 1115 1237 1242 1336 1341 1352 1364 1400 1411 1420 1426 3053 3079 3106 3117 3125 3127 3133 3137 3142 3152", "poses_and_their_eV_above_it_on_the_structures_mesh": [["Ti to 5 Al; C to 1 Al (×2)", 0.0], ["Ti to 2 Al", 0.01]], "structure_Å": "Ti1 0.00 0.00 1.48; C2 0.25 0.06 3.84; H3 -0.62 0.22 4.47; C4 1.08 1.07 3.31; H5 1.00 2.14 3.49; C6 2.12 0.43 2.57; H7 3.02 0.92 2.21; C8 1.91 -0.98 2.64; H9 2.51 -1.74 2.16; C10 0.75 -1.21 3.41; H11 0.33 -2.18 3.65; C12 -3.84 1.47 2.61; H13 -4.20 2.49 2.69; C14 -2.52 1.05 2.80; H15 -1.70 1.71 3.06; C16 -2.46 -0.36 2.57; H17 -1.69 -1.06 2.90; C18 -3.78 -0.81 2.27; H19 -4.10 -1.85 2.19; C20 -4.64 0.32 2.30; H21 -5.73 0.27 2.35; Al(s) -0.08 -0.02 -1.27; Al(s) -0.32 -2.49 0.11; Al(s) 0.19 2.48 0.09; Al(s) -2.45 -0.86 0.07; Al(s) 2.30 0.85 -0.05; Al(s) -4.60 0.85 0.07"}, "doubts": ["Some of these results are doubtful; see the notes after them."], "notes_on_the_results": {"doubts": ["In DFT 1 of its 4 starts didn't stay whole, and the lowest of those became Ti(Cp)* + (Cp)*, so this minimum may be a high and short-lived one, whose energy is no guide to how strongly the face binds it."]}, "run_times": ["a search for a fragment's poses with the learned potential PET-MAD (133 atoms): 1,039 s on 16 vCPUs (AMD EPYC).", "relaxations with a learned potential, and not DFT (133 atoms): 23 s on one shared H100.", "rev-vdW-DF2 relaxation of a slab, 5 runs (112 to 133 atoms): 39 to 1,407 s each on 16 vCPUs (AMD EPYC, Intel Xeon).", "rev-vdW-DF2 single point on a slab, with a search for lower electronic states, 4 runs (112 to 133 atoms): 21 to 236 s each on 16 vCPUs (AMD EPYC).", "r²SCAN+rVV10 single point on a slab, with a search for lower electronic states, 2 runs (112 to 133 atoms): 86 to 121 s each on 16 vCPUs (AMD EPYC).", "optB88-vdW single point on a slab, with a search for lower electronic states, 2 runs (112 to 133 atoms): 40 to 41 s each on 16 vCPUs (AMD EPYC).", "RPBE single point on a slab, with a search for lower electronic states, 2 runs (112 to 133 atoms): 27 to 56 s each on 16 vCPUs (AMD EPYC, Intel Xeon).", "rev-vdW-DF2 force constants of an adsorbate by finite differences in the DFT code, 4 runs (133 atoms): 711 to 2,783 s each on 16 vCPUs (AMD EPYC, Intel Xeon)."]}